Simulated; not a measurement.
{"formula": "CaAl2O4", "space_group": "P2_1/m", "property": "large polarons", "method": {"name": "r²SCAN, by Fröhlich's model and Feynman's solution of it, from the band masses, the Born charges and the vibrations at Γ", "program": "dft", "known_error": "In our tests on six simple semiconductors and halides, the electrons' coupling lay within 20% of the value that follows from measurements in five (listed by Devreese, arXiv:cond-mat/0004497) and was half of it in CuCl (whose measured phonon we took from memory), and holes, edges of d or f bands and compounds of Pb, Bi or Po weren't tested."}, "notes": ["Masses are in electron masses, at the polar phonons' energy from each band edge, and α is the Fröhlich coupling. The model leaves out short-range forces, which can trap a carrier whatever its α.", "Here k is in the reciprocal vectors of the cell that is given.", "The remaining notes are on the crystal's structure and ground state.", "The gap in r²SCAN is typically 20 to 30% too narrow, by our tests."], "values": {"electron_frohlich_coupling": 3.58, "electron_polaron_binding_meV": 329, "electron_polaron_mass_m_e": 4.0, "hole_frohlich_coupling": 3.98, "hole_polaron_binding_meV": 368, "hole_polaron_mass_m_e": null, "mean_longitudinal_polar_phonon_meV": 87}, "structure": {"cell": {"a": 5.559, "b": 3.761, "c": 7.052, "beta": 101.4}, "sites": [["Ca", "2e", 0.2313, 0.25, 0.4282], ["Al", "2e", 0.3464, 0.25, 0.8712], ["Al", "2e", 0.8442, 0.25, 0.8877], ["O", "2e", 0.0424, 0.25, 0.6969], ["O", "2e", 0.1433, 0.25, 0.0746], ["O", "2e", 0.5568, 0.25, 0.6934], ["O", "2e", 0.6421, 0.25, 0.0715]], "relaxed_in": "r²SCAN", "starting_structure": "a calculated one from the Materials Project"}, "ground_state": {"method": "r²SCAN", "program": "dft", "energy_above_hull_meV_per_atom": 0, "magnetic_order": "none"}, "notes_on_the_results": {"notes": ["ε∞ is 3.08 and ε₀ is 9.85, and 1/ε∞ − 1/ε₀, as a mean over directions, is 0.223. The longitudinal polar modes that screen most lie between 53 and 103 meV.", "Electrons, at a point near k = (0, 0.26, 0): the conductivity mass is 1.5, and α uses ⟨√m⟩² = 1.6. Summed over the polar modes, α is 3.58, and with a mean phonon of 87 meV the length √(ħ/2mω) is 5.2 Å. The polaron is bound by 329 meV, and its mass is 4.0. With the band's anisotropy, the coupling adds to the polaron's mass, to first order, as α = 4.37 would in a round band. By direction and band, the masses run from about 0.96 to 9.6 or more, so one mass stands for them only roughly. So heavy a carrier, with so short a length, may really be a small polaron, which this model doesn't describe. The band is no ellipsoid, and by a rough estimate its warping could change the polaron's mass by a tenth to a fifth.", "Holes, at the zone-boundary point k = (0, 0, 0.5): the conductivity mass is 1.4, and α uses ⟨√m⟩² = 2.0. Summed over the polar modes, α is 3.98, and with a mean phonon of 87 meV the length √(ħ/2mω) is 4.6 Å. The polaron is bound by 368 meV, and its mass is 7.0. With the band's anisotropy, the coupling adds to the polaron's mass, to first order, as α = 6.04 would in a round band. By direction and band, the masses run from about 0.53 to 130 or more, so one mass stands for them only roughly. The polaron's mass counts as no value, since at so strong a coupling it rises steeply with any error in α, and the carrier may trap itself. Many carriers would lie further from the edge than the band was followed, so the conductivity mass and the polaron's mass are rough.", "Each band within 0.12 eV of an edge is calculated out to 0.4 Å⁻¹ from it, and interpolated smoothly between the calculated directions. The conductivity mass is from the carriers' mean squared speed in those bands, by Boltzmann's weights. Their kT is set to two fifths of the phonons' energy, so that a parabolic band's current would be carried at that energy.", "For the coupling and the range of masses, a band is taken as a parabola in each direction, which understates α and the polaron's mass where it flattens further out. Where it doesn't reach the phonons' energy, the parabola is fitted where it comes nearest to that, and is rough. In the coupling, a split-off band counts by its Boltzmann factor at 300 K, or is left out if it's over 0.04 eV away and flat in some direction. A polaron's mass is the conductivity mass times the factor that Feynman's whole solution gives for the ellipsoid that best fits its band."]}, "run_times": {"this_property": ["r²SCAN DFPT Γ-point phonons, permittivity and Born charges with their ground state (14 atoms, 60 k-points): 2.3 min on 16 vCPUs (AMD EPYC).", "r²SCAN single point with band energies, 2 runs (14 atoms, 60 k-points): 4 s (bands at 105 k-points) and 6 s (bands at 197 k-points) on 16 vCPUs (AMD EPYC).", "r²SCAN single point with band energies, 2 runs (14 atoms, 60 k-points): 2 s (bands at 1 k-point) and 38 s (bands at 366 k-points) on 4 vCPUs.", "Together these used 42 vCPU-minutes."]}}